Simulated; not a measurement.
{"formula": "EuTe", "space_group": "Fm-3m", "property": "the optical frequencies, with the atoms that move in each", "method": {"name": "lattice dynamics at Γ, starting from the crystal as relaxed in HSEsol", "program": "our DFT code", "run_in": "HSEsol", "as_run": ["Our DFT code calculated the vibrations at Γ by perturbation theory in HSEsol, for the relaxed crystal, in its magnetic order and averaged over that order's domains. The force constants come from a coarser k-mesh than usual, on which soft polar vibrations come out too soft."], "in_general": "The harmonic frequencies at the zone centre of the primitive cell are calculated in the ground state's own method and magnetic order, for a metal or an insulator. They leave out the longitudinal shift, anharmonicity and the rest of the zone, so they can't show that a crystal is stable. Against 15 or more crystals' measurements, r²SCAN's and HSE06's highest frequency was typically 2 or 3% off, more if soft. Our DFT code gives the force constants, or VASP the forces on displaced atoms, from which our own scripts take them. The scripts impose the crystal's symmetry and the acoustic sum rule, and find the modes."}, "notes": ["Our DFT code calculated the vibrations at Γ by perturbation theory in HSEsol, for the relaxed crystal, in its magnetic order and averaged over that order's domains. The force constants come from a coarser k-mesh than usual, on which soft polar vibrations come out too soft."], "structure": {"cell": {"a": 6.542}, "sites": [["Eu", "4a", 0, 0, 0], ["Te", "4b", 0.5, 0.5, 0.5]], "relaxed_in": "HSEsol", "starting_structure": "a measured one from the Crystallography Open Database"}, "values": {"lowest_optical_vibration_at_Γ_in_cm⁻¹": 107, "highest_vibration_at_Γ_without_the_longitudinal_shift_in_cm⁻¹": 107}, "notes_on_the_results": {"notes": ["Optical vibrations at Γ in cm⁻¹: 107 (×3). Its kinetic energy is 54% Te and 46% Eu.", "Each element's frequency in cm⁻¹, if one of its atoms moved in every primitive cell, all in step, with the other atoms held, as a root mean square over sites and directions: Eu 73 and Te 79. The root mean square of all the frequencies at Γ, with the three acoustic ones as zero, is 76 cm⁻¹."]}, "run_times": {"this_calculation": ["Our DFT code, HSEsol DFPT Γ-point phonons with their ground state (4 atoms, 108 k-points, spin-polarised): 6.0 min on 32 vCPUs (Intel Xeon)."]}}